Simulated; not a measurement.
{"formula": "LaHICl", "space_group": "P6_3mc", "property": "relaxed structure and formation energy", "method": {"name": "r²SCAN+rVV10", "program": "dft", "known_error": "On layered crystals in our tests, it missed measured formation enthalpies by 0.08 eV per atom and volumes by 1.9% on average. Its competing phases and elements may have used any of our builds. Put on one zero, their energies agreed within 0.13 meV per atom in nine of ten, but about one magnetic run in fifty ended in another state."}, "notes": ["A learned potential took the relaxation's first steps, and DFT finished it. No distortion of lower symmetry was looked for, except any that an order of spins or orbitals brings, so the crystal may be unstable against one.", "The values with spin–orbit coupling rest on a further run, with no atom moved. All the others leave it out.", "The hull is built from a list of measured and predicted phases of these elements, in the same method. Most of those were relaxed by a learned potential and then loosely by DFT, which in a few left the potential's cell as it was.", "The formation energy leaves out zero-point energy, which matters with so much hydrogen.", "Our list of phases has no other structure of this formula, so none was compared.", "The gap of a halide in r²SCAN+rVV10 is typically 25 to 35% too narrow, by our tests.", "With spin–orbit coupling a gap in r²SCAN+rVV10 is usually too narrow, so it needn't be nearer the real one than the gap without."], "structure": {"cell": {"a": 4.132, "c": 14.163}, "sites": [["La", "2a", 0, 0, 0], ["H", "2b", "1/3", "2/3", 0.0037], ["I", "2b", "1/3", "2/3", 0.6573], ["Cl", "2b", "1/3", "2/3", 0.3794]], "relaxed_in": "r²SCAN+rVV10", "before_relaxation": {"source": "a calculated one from the Open Quantum Materials Database", "space_group": "P6_3mc", "cell": {"a": 4.135, "c": 15.216}, "sites": [["La", "2a", 0, 0, 0], ["H", "2b", "1/3", "2/3", 0.0044], ["I", "2b", "1/3", "2/3", 0.6458], ["Cl", "2b", "1/3", "2/3", 0.3879]]}}, "values": {"formation_energy_eV_per_atom": -1.837, "energy_above_hull_meV_per_atom": 3, "cohesive_energy_eV_per_atom": 4.17, "band_gap_eV": 3.74, "gap_is_direct": false, "least_direct_gap_eV": 3.78, "density_g_per_cm3": 4.79, "volume_Å3_per_atom": 26.18, "magnetic_order": "none", "formation_energy_with_spin_orbit_eV_per_atom": -1.832, "band_gap_with_spin_orbit_eV": 3.5, "least_direct_gap_with_spin_orbit_eV": 3.52, "dimensions_of_bonding": 2, "is_polar": true, "nearest_neighbours_Å": {"La–H": 2.39, "La–Cl": 2.93, "H–I": 3.23}, "neighbours": {"La": "3 H at 2.39 Å, 3 Cl at 2.93 Å and 3 I at 3.26 Å", "H": "3 La at 2.39 Å", "I": "3 H at 3.23 Å and 3 La at 3.26 Å", "Cl": "3 La at 2.93 Å"}, "lowest_mixture_of_other_formulas": [{"formula": "LaHCl2", "space_group": "P6_3/mmc", "share_of_atoms": 0.5, "formation_energy_eV_per_atom": -2.167, "structure_is_by_analogy": true}, {"formula": "LaHI2", "space_group": "P6_3/mmc", "share_of_atoms": 0.5, "formation_energy_eV_per_atom": -1.515, "structure_is_by_analogy": true}], "energy_above_that_mixture_meV_per_atom": 3}, "notes_on_the_results": {"notes": ["Through its 3 H, 3 I and 3 Cl, La shares faces with 6 La.", "The strongest bonds, judged by their lengths, form layers, and the shortest contact between those is I–Cl at 3.95 Å.", "The formation energy is relative to double hcp La, H₂ molecules, solid I₂ and Cl₂ molecules.", "No moments survive from a start with parallel spins.", "The band gap is indirect, from a point near k = (0.07, 0.01, 0) to Γ. At their nearest, the two edges' k-points lie 0.13 Å⁻¹ apart. The least direct gap lies at a point near k = (0.04, 0.02, 0). Here k is in the reciprocal axes of the conventional cell."]}, "run_times": {"relaxation_and_ground_state": ["The learned potential PET-MAD, first guess at the structure, which DFT may not use (8 atoms): 17 s on 4 vCPUs (AMD EPYC).", "r²SCAN+rVV10 single point, 2 runs (8 atoms): 7 s (50 k-points) and 26 s (72 k-points, spin-polarised) on 4 vCPUs (Intel Xeon).", "r²SCAN+rVV10 relaxation (8 atoms, 72 k-points, 8 steps): 35 s on 4 vCPUs (Intel Xeon).", "r²SCAN+rVV10 relaxation (8 atoms, 243 k-points, 2 steps): 10 s on 16 vCPUs (Intel Xeon).", "r²SCAN+rVV10 single point with band energies, 4 runs (8 atoms, 72 k-points): from 15 s (bands at 23 k-points) to 21 s (bands at 13 k-points) on 4 vCPUs (Intel Xeon), summing to 75 s.", "r²SCAN+rVV10+SOC single point with band energies, 2 runs (8 atoms, 50 k-points): 11 s (bands at 11 k-points) and 11 s (with a search for the band edges over many further k-points) on 16 vCPUs (Intel Xeon).", "Together these used 19 vCPU-minutes."]}}